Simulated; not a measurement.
{"formula": "ZnO", "space_group": "F-43m", "property": "elastic stiffness", "method": {"name": "r²SCAN, from the stresses under strains of about 1% with the atoms relaxed, at 0 K", "program": "dft", "known_error": "In our tests of r²SCAN on semiconductors and insulators without moments, the bulk modulus was typically 6% from the measured one (167 crystals), and the shear modulus 4%, mostly too high (57)."}, "notes": ["The constants are the independent ones, in Voigt's notation.", "The first three moduli are a polycrystal's, as Hill's means of Reuss's and Voigt's bounds, and they give the sound speeds and the Debye temperature. The hydrostatic bulk modulus is a single crystal's, in the limit of zero pressure. The minimum conductivity is Cahill's estimate of what vibrations alone would carry in the same solid fully disordered, at high temperature, and isn't the crystal's.", "An elastically stable crystal can still have unstable vibrations.", "The remaining notes are on the crystal's structure and ground state.", "A real form can lie above another if it is made at high pressure or temperature. DFT can also misrank two forms, as r²SCAN puts rutile above anatase, and hcp Co above bcc.", "The gap of an oxide of Zn, Cd, In or tetravalent Sn in r²SCAN is often half the real one."], "caution": "Some of these results are doubtful; see the notes after them.", "structure": {"cell": {"a": 4.553}, "sites": [["Zn", "4a", 0, 0, 0], ["O", "4c", 0.25, 0.25, 0.25]], "relaxed_in": "r²SCAN", "starting_structure": "a calculated one from the Materials Project"}, "values": {"bulk_modulus_GPa": 150, "shear_modulus_GPa": 41.0, "young_modulus_GPa": 113, "poisson_ratio": 0.37, "elastically_stable": true, "elastic_constants_GPa": {"C11": 176, "C12": 137, "C44": 67.0}, "density_g_per_cm3": 5.73, "hydrostatic_bulk_modulus_GPa": 150, "bulk_modulus_bounds_GPa": [150, 150], "shear_modulus_bounds_GPa": [34.0, 48.0], "universal_anisotropy_index": 2.1, "bulk_over_shear_modulus": 3.66, "young_moduli_along_x_y_z_GPa": [56.3, 56.3, 56.3], "linear_compressibilities_along_x_y_z_per_TPa": [2.22, 2.22, 2.22], "longitudinal_sound_speed_km_per_s": 5.98, "transverse_sound_speed_km_per_s": 2.68, "mean_sound_speed_km_per_s": 3.02, "debye_temperature_K": 395, "minimum_lattice_thermal_conductivity_W_per_m_K": 1.2}, "measured": ["Measured on ZnO (wurtzite, P63mc): Debye temperature 400 K (300 K).", "Measured on ZnO (P63mc): Debye temperature 416 K.", "Measured on ZnO (zincite, P63mc): Debye temperature 410 K (polycrystal, 298 K, from elastic constants, 99% dense).", "Measured on ZnO (wurtzite, P63mc): Poisson's ratio 0.353 (single crystal, 298 K, Hill average from single-crystal constants, ultrasonic pulse).", "Measured on ZnO (hexagonal, P63mc): Poisson's ratio 0.358 (293 K, polycrystal average from single-crystal data).", "Measured on ZnO (P63mc): Poisson's ratio 0.351 (ceramic, 298 K, 0.5% porosity).", "Measured on ZnO (P63mc): Young's modulus 123 GPa.", "Measured on ZnO (P63mc): Young's modulus 125 GPa (polycrystal, 298 K).", "Measured on ZnO (P63mc): Young's modulus 123 GPa (298 K, isotropic average from single-crystal elastic constants).", "Measured on ZnO (hexagonal, P63mc): bulk modulus 143 GPa (polycrystal, 293 K).", "Measured on ZnO (P63mc): bulk modulus 143.6 GPa (ultrasonics).", "Measured on ZnO (hexagonal, P63mc): bulk modulus 143 GPa (293 K, polycrystal average from single-crystal data).", "Measured on ZnO (zincite, P63mc): density 5.675 g/cm³ (at STP).", "Measured on ZnO (zincite, P63mc): density 5.68 g/cm³ (specific gravity).", "Measured on ZnO (P63mc): longitudinal speed of sound 6.37 km/s (303 K).", "Measured on ZnO (hexagonal, point group 6mm, P63mc): longitudinal speed of sound 6400 m/s (single crystal, extensional mode).", "Measured on ZnO (P63mc): longitudinal speed of sound 6350 m/s.", "Measured on ZnO (P63mc): shear modulus 44.3 GPa.", "Measured on ZnO (P63mc): shear modulus 45.5 GPa (single crystal, 298 K).", "Measured on ZnO (zincite, P63mc): shear modulus 46.3 GPa (298 K, isotropic average, constant electric field).", "Measured on ZnO (P63mc): transverse speed of sound 2.84 km/s (293 K).", "Measured on ZnO (P63mc): transverse speed of sound 2.72 km/s."], "ground_state": {"method": "r²SCAN", "program": "dft", "energy_above_hull_meV_per_atom": 9, "magnetic_order": "none"}, "notes_on_the_results": {"notes": ["The crystal is so anisotropic that its polycrystal's shear modulus, and what follows from that, is only a rough guide.", "The remaining notes are on the crystal's structure and ground state.", "The crystal lies 9 meV per atom above another structure of this formula, a measured one (COD 2300450) in space group P6_3mc."]}, "run_times": {"this_property": ["r²SCAN relaxation in a fixed cell for the elastic constants, 2 runs (2 atoms, 9×9×9 k-mesh, 3 steps): 5 to 10 s each on 4 vCPUs (AMD EPYC)."]}}